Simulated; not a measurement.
{"formula": "GaP", "space_group": "P6_3mc", "property": "point defect", "of": {"defect": "N on P's site"}, "method": {"name": "r²SCAN supercell at one k-point, searched from several starting structures in PBEsol, corrected for its size, and set against HSE06's band edges", "program": "VASP 6.6.1, with our DFT code for the band edges and the permittivity, and pydefect 0.10.1 for the correction", "known_error": "This sort of defect wasn't checked systematically, but donors' levels deeper than 0.1 eV were 0.4 eV from measured ones on average, and anion vacancies' 0.6 eV; formation energies were 0.5 eV off for Schottky and Frenkel pairs, nearly all in halides, and a like calculation of neutral oxygen vacancies was 0.8 eV off."}, "notes": ["Charges from +2 to −2 were calculated, in a supercell of 48 atoms whose images lie 10.0 Å apart. There, at one mean-value k-point, away from Γ, VASP relaxed 15 defect structures with PBEsol, and then, with r²SCAN, the best at each charge that the defect held. A relaxation stops, often at its first step in the second functional, once it is predicted to gain under 4 meV more in the first or 8 meV in the second, and that gain is counted. One that runs out of steps may have up to 50 meV left. The size correction (after Kumagai and Oba) uses a static permittivity of 10.9 to 11.6 by axis.", "N₂ is taken as no richer than at 1000 K and 1 bar, and all else is at 0 K.", "The remaining notes are on the crystal's structure and ground state.", "The gap in r²SCAN is typically 20 to 30% too narrow, by our tests."], "caution": "Some of these results are doubtful; see the notes after them.", "structure": {"cell": {"a": 3.844, "c": 6.334}, "sites": [["Ga", "2b", "1/3", "2/3", 0], ["P", "2b", "1/3", "2/3", 0.3739]], "relaxed_in": "r²SCAN", "starting_structure": "a calculated one from the Open Quantum Materials Database"}, "values": {"host_band_gap_eV": 2.17, "stable_charges": [0], "transition_levels": [], "formation_energy_with_fermi_level_at_valence_band_top_eV": {"0": 1.29, "-1": 3.52, "-2": 6.08}, "formation_energy_with_fermi_level_in_mid_gap_eV": 1.29, "growth_for_these_energies": {"favours_the_defect": "most", "chemical_potentials_from_elements_at_0_K_eV": {"N": -1.31, "P": -1.03}, "in_equilibrium_with": ["solid GaN from the Materials Project"]}}, "ground_state": {"method": "r²SCAN", "program": "our DFT code", "energy_above_hull_meV_per_atom": 10, "magnetic_order": "none"}, "notes_on_the_results": {"notes": ["Aligned by the mean electrostatic potential, HSE06's valence-band top lies 0.24 eV below r²SCAN's, and its conduction-band bottom 0.19 eV above r²SCAN's, whose gap is 1.73 eV with the supercell's settings. Unless it is said below, a deep level stays put while those edges move, so its depth changes by that edge's shift.", "The defect is neutral at every Fermi level, with no level in the gap. No negative state was found to be stable in the gap (though the crossing (0/−1) lies only 0.07 eV inside the conduction band).", "At a charge of 0, it has 4 Ga at 2.06 Å, where P had 4 Ga at 2.36 Å.", "With the Fermi level at the valence-band top, the formation energy is 3.54 eV at a charge of +2 and 4.21 eV at +1. By these runs those charges are never stable, and in a larger cell the defect may not keep them.", "At a charge of −1 and −2, where it isn't stable, the last carriers may be the band's own, which only so small a cell holds near the defect. An electron that might trap itself beside it wasn't sought. Only the nearest neighbours are listed, so longer bonds may be left out.", "The remaining notes are on the crystal's structure and ground state.", "The crystal lies 10 meV per atom above another structure of this formula, a measured one (COD 9008846) in space group F-43m."]}, "run_times": {"this_property": ["Our DFT code, r²SCAN single point (4 atoms, 144 k-points): 5 s on 4 vCPUs (Intel Xeon Platinum 8375C).", "Our DFT code, HSE06 single point with band energies (4 atoms, 144 k-points, bands at 2 k-points): 13 s on 16 vCPUs (AMD EPYC).", "Our DFT code, r²SCAN single point with band energies (4 atoms, 320 k-points, bands at 4 k-points): 5 s on 4 vCPUs (AMD EPYC).", "Our DFT code, r²SCAN DFPT Γ-point phonons, permittivity and Born charges with their ground state (4 atoms, 245 k-points, 600-point k-mesh for the density and further k-points of its own for the field's response): 34 s on 4 vCPUs (AMD EPYC).", "pydefect, finite-size charge corrections, 17 runs: 2 to 3 s each on 4 vCPUs (AMD EPYC), summing to 37 s.", "Its runs, timed or not, include those on the perfect crystal, and any on an element, but not those behind its hull of competing phases."]}}